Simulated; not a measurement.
{"material": "CoZn₁₃ on 3C-SiC(110)", "family": "contacts to silicon carbide", "design": {"semiconductor": "3C-SiC", "face": "(110)", "contact": "CoZn13"}, "name": "CoZn₁₃ on 3C-SiC(110)", "semiconductor": "3C-SiC", "semiconductor_face": "(110)", "contact": "CoZn13", "contact_structure": "relaxed from COD 2310277", "contact_space_group": "C2/m", "spin": "none, so any magnetic order is left out", "terminating_element": null, "segregated_element": null, "method": "Periodic cells of alternating semiconductor and contact, each with two interfaces and its own orientation of the contact, which takes the strain. The learned potential PET-MAD chose each cell's endings and arrangement. Our DFT code then relaxed all but the semiconductor's middle in r²SCAN (PAW, 480 eV). A barrier joins r²SCAN's Fermi level to the bulk's HSE06 band edges through the electrostatic potential in that middle, with spin–orbit coupling in the valence edge. It and the interface energy are means of the cell's two interfaces. The interface energy is against the bulk semiconductor and the strained contact, whose strain energy is the learned potential's, at the chemical potentials given, which are in the middle of any range that is left free, and against the pure element for any added atoms. That with no reservoir has each cell at the potentials that favour it least, of those that the two crystals allow. A relaxation has settled once its forces are under 0.12 eV/Å and the next step promises under 0.03 eV, or once they are under 0.35 eV/Å and two steps have gained under 0.03 eV.", "check_against_measurements": {"summary": "This method failed its comparison with measurements on such contacts. Against 8 published barriers of cleanly laid or reacted contacts on bare 6H-SiC, it was 0.39 eV off (root mean square), and 0.18 eV too high on average. Seven more, on oxygen-covered 3C-SiC, were 0.71 eV too low. Over all 15, the difference between two contacts was 0.51 eV off, which is worse than the 0.41 eV of predicting none, and had the right sign in only 12 of 23 pairs that differ by 0.2 eV or more. Most compounds, and interface energies, are unchecked. The calculated gaps are 0.11 to 0.14 eV under the measured ones in Hara's thesis (Kyoto University). So these values are this method's, and aren't known to be a real contact's.", "properties": {}}, "notes": ["every interface is clean and at 0 K; the search lets the outer 3 to 4 Å of each crystal mix, which for a reactive metal can take up most or all of the contact, as that may be only 11 Å thick", "the search is short and can miss the lowest arrangement, and the barriers have no image lowering or band bending", "the k-mesh is shifted to leave out the zone's centre, so states at a band's very edge aren't sampled; a negative barrier means that the Fermi level lies in the band, and its size is rough", "VASP supplied the band edges' small steps from the k-mesh to the true extrema, and the spin–orbit shift"], "electron_barrier_eV": 0.67, "hole_barrier_eV": 1.55, "hse06_band_gap_eV": 2.22, "interface_energy_J_per_m2": 2.03, "interface_energy_with_no_reservoir_J_per_m2": 2.1, "values_are": "means over the cells", "cells_without_a_result": 0, "barrier_standard_error_eV": 0.16, "barrier_standard_error_is": "from the 0.27 eV by which such a contact's cells usually scatter", "chemical_potentials_against_the_elements_eV": {"Si": -0.36, "C": -0.36, "Co": -0.35, "Zn": -0.03}, "cells": [{"contact_face": "(100)", "contact_strains_percent": [6.8, 1.4], "area_angstrom2": 40.2, "formula": "C45Co4Si45Zn42", "electron_barrier_eV": 0.69, "hole_barrier_eV": 1.53, "interface_energy_J_per_m2": 2.02, "k_mesh": [6, 4, 1], "largest_force_eV_per_angstrom": 0.052, "relaxation_settled": true, "thickest_mixed_layer_angstrom": 0.0, "contact_atoms": 46, "contact_atoms_over_3.6_angstrom_from_the_semiconductors": 32, "structure_from_the_learned_potential": {"lattice_angstrom": [[3.079, 4.354, 0.0], [-6.157, 4.354, 0.0], [1.488, -0.711, 39.984]], "species": ["Zn", "Zn", "Zn", "Zn", "Zn", "Zn", "Co", "Zn", "Zn", "C", "C", "Si", "Si", "Si", "C", "C", "C", "Si", "Si", "C", "Si", "Si", "Si", "C", "Si", "C", "C", "C", "C", "C", "Si", "Si", "Si", "Si", "C", "Si", "C", "Si", "C", "Si", "C", "Si", "C", "Si", "C", "Si", "C", "Si", "C", "Si", "C", "Si", "C", "Si", "C", "Si", "C", "Si", "C", "Si", "C", "Si", "C", "Si", "C", "Si", "C", "Si", "C", "Si", "C", "Si", "C", "Si", "C", "Si", "C", "Si", "C", "Si", "C", "Si", "Si", "Si", "C", "C", "C", "C", "Si", "C", "Si", "C", "Si", "C", "Si", "C", "Si", "Si", "C", "Zn", "Zn", "Zn", "Co", "Zn", "Zn", "Zn", "Zn", "Zn", "Zn", "Zn", "Zn", "Zn", "Zn", "Zn", "Co", "Zn", "Zn", "Zn", "Zn", "Zn", "Zn", "Zn", "Zn", "Zn", "Zn", "Zn", "Zn", "Zn", "Co", "Zn", "Zn", "Zn", "Zn", "Zn", "Zn", "Zn"], "cartesian_positions_angstrom": [[-2.773, 7.846, -15.394], [-2.868, 5.044, -15.25], [1.063, 2.086, -14.861], [-1.533, 2.068, -14.269], [-0.958, 6.403, -14.235], [0.178, 4.201, -13.326], [-3.165, 6.612, -13.3], [-0.122, 0.362, -13.09], [-3.117, 4.355, -12.964], [-3.071, 7.679, -11.533], [0.005, 3.283, -11.533], [-1.504, 2.206, -11.533], [-1.582, 6.576, -11.516], [1.55, 2.261, -11.502], [-3.078, 3.157, -11.46], [-4.605, 5.441, -10.023], [-1.562, 5.419, -10.028], [-0.001, 4.366, -10.028], [0.004, 0.021, -10.021], [-1.53, 1.086, -10.014], [-3.084, 4.323, -9.999], [1.543, 2.184, -8.474], [-1.546, 6.524, -8.474], [-3.074, 7.625, -8.482], [-1.536, 2.182, -8.469], [0.001, 3.273, -8.478], [-3.084, 3.256, -8.453], [-4.618, 5.446, -6.934], [-1.537, 1.09, -6.931], [-1.542, 5.437, -6.933], [0.002, 0.002, -6.933], [0.002, 4.354, -6.933], [-3.082, 4.351, -6.923], [-1.54, 6.529, -5.391], [-3.079, 3.263, -5.386], [-4.618, 6.532, -5.39], [-3.078, 7.62, -5.392], [-1.538, 2.177, -5.388], [0.001, 3.267, -5.391], [-3.079, 4.354, -3.848], [-1.539, 5.442, -3.848], [-6.157, 4.354, -3.848], [-4.618, 5.442, -3.848], [0.0, 4.354, -3.848], [-1.539, 1.088, -3.848], [-1.539, 6.531, -2.309], [-3.079, 3.265, -2.309], [-4.618, 6.531, -2.309], [-3.079, 7.619, -2.309], [-1.539, 2.177, -2.309], [0.0, 3.265, -2.309], [-3.079, 4.354, -0.77], [-1.539, 5.442, -0.77], [-6.157, 4.354, -0.77], [-4.618, 5.442, -0.77], [0.0, 4.354, -0.77], [-1.539, 1.088, -0.77], [-1.539, 6.531, 0.77], [-3.079, 3.265, 0.77], [-4.618, 6.531, 0.77], [-3.079, 7.619, 0.77], [-1.539, 2.177, 0.77], [0.0, 3.265, 0.77], [-3.079, 4.354, 2.309], [-1.539, 5.442, 2.309], [-6.157, 4.354, 2.309], [-4.618, 5.442, 2.309], [0.0, 4.354, 2.309], [-1.539, 1.088, 2.309], [-1.539, 6.531, 3.848], [-3.079, 3.265, 3.848], [-4.618, 6.531, 3.848], [-3.079, 7.619, 3.848], [-1.539, 2.177, 3.848], [0.0, 3.265, 3.848], [-3.077, 4.352, 5.392], [-1.538, 5.442, 5.388], [-6.159, 4.352, 5.391], [-4.619, 5.438, 5.389], [0.001, 4.354, 5.389], [-1.54, 1.089, 5.394], [-1.54, 6.535, 6.928], [1.536, 2.17, 6.93], [-1.537, 2.178, 6.937], [0.003, 3.264, 6.927], [-3.085, 7.615, 6.927], [-3.077, 3.266, 6.933], [-1.533, 5.432, 8.464], [0.006, 4.358, 8.461], [-4.631, 5.421, 8.474], [-3.081, 4.359, 8.48], [-1.538, 1.082, 8.492], [-3.081, 8.686, 8.487], [-0.005, 3.274, 9.952], [1.53, 2.21, 9.966], [-3.077, 7.538, 9.961], [-1.525, 6.561, 9.983], [-1.542, 2.239, 9.993], [-3.094, 3.295, 10.013], [-0.322, 4.664, 11.362], [-3.118, 8.601, 11.628], [-3.237, 4.438, 11.702], [0.077, 2.214, 11.734], [-2.119, 2.144, 12.704], [-1.62, 6.219, 12.756], [-4.12, 6.545, 13.236], [-0.17, 3.734, 13.638], [-0.2, 1.007, 13.936], [-2.95, 4.218, 14.305], [-2.3, 7.486, 14.91], [-0.084, 5.892, 14.976], [1.457, 3.824, 15.573], [-1.119, 3.033, 15.94], [-4.615, 5.524, 15.883], [-3.54, 3.327, 16.678], [-2.039, 5.507, 16.681], [0.65, 5.51, 17.48], [-2.881, 8.007, 17.468], [0.771, 2.892, 17.85], [-1.723, 3.514, 18.468], [-3.992, 5.104, 18.454], [-1.095, 6.786, 18.991], [-0.449, 1.189, 19.418], [0.187, 4.455, 19.944], [-3.705, 7.216, 19.948], [-2.305, 5.075, 20.556], [-4.808, 4.305, 20.915], [-2.191, 2.452, 20.959], [2.001, 4.641, 21.724], [0.499, 2.473, 21.716], [-3.049, 6.79, 22.528], [-0.403, 4.941, 22.478], [-2.992, 4.139, 22.819], [-5.394, 4.847, 23.414], [-1.436, 2.069, 23.501], [1.349, 3.667, 24.095]]}, "structure_relaxed_in_r2scan": {"lattice_angstrom": [[3.079, 4.354, 0.0], [-6.157, 4.354, 0.0], [1.441, -0.787, 39.967]], "species": ["Zn", "Zn", "Zn", "Zn", "Zn", "Zn", "Co", "Zn", "Zn", "C", "C", "Si", "Si", "Si", "C", "C", "C", "Si", "Si", "C", "Si", "Si", "Si", "C", "Si", "C", "C", "C", "C", "C", "Si", "Si", "Si", "Si", "C", "Si", "C", "Si", "C", "Si", "C", "Si", "C", "Si", "C", "Si", "C", "Si", "C", "Si", "C", "Si", "C", "Si", "C", "Si", "C", "Si", "C", "Si", "C", "Si", "C", "Si", "C", "Si", "C", "Si", "C", "Si", "C", "Si", "C", "Si", "C", "Si", "C", "Si", "C", "Si", "C", "Si", "Si", "Si", "C", "C", "C", "C", "Si", "C", "Si", "C", "Si", "C", "Si", "C", "Si", "Si", "C", "Zn", "Zn", "Zn", "Co", "Zn", "Zn", "Zn", "Zn", "Zn", "Zn", "Zn", "Zn", "Zn", "Zn", "Zn", "Co", "Zn", "Zn", "Zn", "Zn", "Zn", "Zn", "Zn", "Zn", "Zn", "Zn", "Zn", "Zn", "Zn", "Co", "Zn", "Zn", "Zn", "Zn", "Zn", "Zn", "Zn"], "cartesian_positions_angstrom": [[-2.745, 7.842, -15.413], [-2.871, 5.12, -15.268], [1.046, 2.124, -14.853], [-1.542, 2.019, -14.246], [-0.961, 6.359, -14.176], [0.22, 4.156, -13.337], [-3.183, 6.616, -13.284], [-0.063, 0.365, -13.084], [-3.132, 4.347, -12.999], [-3.076, 7.682, -11.542], [0.0, 3.271, -11.531], [-1.51, 2.206, -11.518], [-1.581, 6.566, -11.526], [1.546, 2.247, -11.509], [-3.082, 3.16, -11.468], [-4.607, 5.439, -10.012], [-1.564, 5.419, -10.025], [-0.004, 4.362, -10.021], [0.002, 0.018, -10.019], [-1.536, 1.082, -10.006], [-3.087, 4.326, -9.997], [1.543, 2.184, -8.471], [-1.548, 6.526, -8.476], [-3.076, 7.626, -8.48], [-1.541, 2.182, -8.466], [-0.001, 3.27, -8.472], [-3.087, 3.256, -8.452], [-4.618, 5.445, -6.93], [-1.539, 1.088, -6.93], [-1.544, 5.438, -6.933], [0.002, 0.002, -6.933], [-0.0, 4.354, -6.931], [-3.083, 4.35, -6.923], [-1.541, 6.529, -5.391], [-3.08, 3.264, -5.384], [-4.618, 6.532, -5.389], [-3.078, 7.62, -5.391], [-1.539, 2.177, -5.388], [-0.0, 3.266, -5.389], [-3.079, 4.354, -3.848], [-1.539, 5.442, -3.848], [-6.157, 4.354, -3.848], [-4.618, 5.442, -3.848], [0.0, 4.354, -3.848], [-1.539, 1.088, -3.848], [-1.539, 6.531, -2.309], [-3.079, 3.265, -2.309], [-4.618, 6.531, -2.309], [-3.079, 7.619, -2.309], [-1.539, 2.177, -2.309], [0.0, 3.265, -2.309], [-3.079, 4.354, -0.77], [-1.539, 5.442, -0.77], [-6.157, 4.354, -0.77], [-4.618, 5.442, -0.77], [0.0, 4.354, -0.77], [-1.539, 1.088, -0.77], [-1.539, 6.531, 0.77], [-3.079, 3.265, 0.77], [-4.618, 6.531, 0.77], [-3.079, 7.619, 0.77], [-1.539, 2.177, 0.77], [0.0, 3.265, 0.77], [-3.079, 4.354, 2.309], [-1.539, 5.442, 2.309], [-6.157, 4.354, 2.309], [-4.618, 5.442, 2.309], [0.0, 4.354, 2.309], [-1.539, 1.088, 2.309], [-1.539, 6.531, 3.848], [-3.079, 3.265, 3.848], [-4.618, 6.531, 3.848], [-3.079, 7.619, 3.848], [-1.539, 2.177, 3.848], [0.0, 3.265, 3.848], [-3.079, 4.352, 5.39], [-1.54, 5.441, 5.388], [-6.159, 4.352, 5.388], [-4.619, 5.438, 5.387], [0.001, 4.354, 5.388], [-1.539, 1.09, 5.393], [-1.542, 6.535, 6.924], [1.535, 2.173, 6.927], [-1.536, 2.181, 6.937], [0.003, 3.267, 6.928], [-3.086, 7.616, 6.922], [-3.078, 3.265, 6.933], [-1.534, 5.432, 8.46], [0.009, 4.36, 8.464], [-4.633, 5.424, 8.466], [-3.084, 4.362, 8.473], [-1.538, 1.087, 8.492], [-3.083, 8.689, 8.478], [0.004, 3.281, 9.966], [1.536, 2.2, 9.97], [-3.078, 7.544, 9.957], [-1.529, 6.567, 9.972], [-1.539, 2.243, 10.001], [-3.096, 3.293, 10.016], [-0.322, 4.662, 11.368], [-3.144, 8.593, 11.644], [-3.316, 4.489, 11.685], [0.094, 2.215, 11.728], [-2.114, 2.159, 12.664], [-1.624, 6.205, 12.779], [-4.109, 6.566, 13.227], [-0.213, 3.742, 13.644], [-0.189, 1.06, 13.96], [-2.883, 4.226, 14.33], [-2.268, 7.517, 14.911], [-0.045, 5.907, 14.986], [1.457, 3.819, 15.562], [-1.096, 2.989, 15.961], [-4.59, 5.533, 15.873], [-3.519, 3.339, 16.687], [-2.014, 5.507, 16.675], [0.636, 5.501, 17.508], [-2.88, 8.008, 17.46], [0.8, 2.919, 17.863], [-1.705, 3.512, 18.465], [-3.996, 5.109, 18.446], [-1.108, 6.794, 18.994], [-0.435, 1.192, 19.421], [0.182, 4.462, 19.959], [-3.683, 7.212, 19.95], [-2.312, 5.064, 20.554], [-4.804, 4.303, 20.907], [-2.152, 2.463, 20.95], [2.0, 4.633, 21.732], [0.492, 2.472, 21.716], [-3.066, 6.754, 22.536], [-0.415, 4.99, 22.474], [-3.007, 4.103, 22.792], [-5.397, 4.814, 23.395], [-1.46, 2.046, 23.53], [1.309, 3.63, 24.059]]}}, {"contact_face": "(110)", "contact_strains_percent": [5.4, -0.4], "area_angstrom2": 67.0, "formula": "C60Co5Si60Zn69", "electron_barrier_eV": 0.85, "hole_barrier_eV": 1.37, "interface_energy_J_per_m2": 1.95, "rough_electron_barriers_at_the_semiconductors_upper_and_lower_faces_from_the_field_in_its_middle_eV": [0.94, 0.76], "k_mesh": [4, 4, 1], "largest_force_eV_per_angstrom": 0.079, "relaxation_settled": true, "thickest_mixed_layer_angstrom": 0.0, "contact_atoms": 74, "contact_atoms_over_3.6_angstrom_from_the_semiconductors": 55, "structure_from_the_learned_potential": {"lattice_angstrom": [[-6.157, -4.354, 0.0], [3.079, -8.707, 0.0], [3.396, -2.389, 34.735]], "species": ["Zn", "Zn", "Zn", "Zn", "Zn", "Zn", "Zn", "Zn", "Zn", "Zn", "Zn", "Co", "Zn", "Zn", "Zn", "Si", "Si", "C", "C", "Si", "Si", "C", "C", "C", "Si", "Si", "C", "Si", "C", "C", "C", "Si", "C", "Si", "Si", "Si", "C", "Si", "C", "Si", "C", "Si", "C", "Si", "C", "Si", "C", "Si", "C", "Si", "C", "Si", "C", "Si", "C", "Si", "C", "Si", "C", "Si", "C", "Si", "C", "Si", "C", "Si", "C", "Si", "C", "Si", "C", "Si", "C", "Si", "C", "Si", "C", "Si", "C", "Si", "C", "Si", "C", "Si", "C", "Si", "C", "Si", "C", "Si", "C", "Si", "C", "Si", "C", "Si", "C", "Si", "C", "Si", "C", "Si", "C", "Si", "C", "Si", "C", "Si", "C", "Si", "C", "Si", "C", "Si", "C", "Si", "C", "Si", "C", "Si", "C", "Si", "C", "C", "Si", "C", "C", "C", "Si", "Si", "Si", "Si", "Si", "C", "C", "Zn", "Zn", "Zn", "Zn", "Zn", "Zn", "Zn", "Zn", "Zn", "Zn", "Zn", "Zn", "Zn", "Zn", "Zn", "Zn", "Zn", "Zn", "Zn", "Zn", "Zn", "Co", "Co", "Zn", "Zn", "Zn", "Zn", "Zn", "Zn", "Zn", "Zn", "Zn", "Zn", "Zn", "Zn", "Zn", "Zn", "Zn", "Zn", "Zn", "Zn", "Zn", "Zn", "Zn", "Zn", "Zn", "Zn", "Zn", "Zn", "Co", "Co", "Zn", "Zn", "Zn", "Zn", "Zn", "Zn", "Zn", "Zn"], "cartesian_positions_angstrom": [[-3.15, -11.78, -12.404], [-1.271, -5.064, -12.218], [1.443, -9.475, -12.175], [1.445, -5.082, -12.128], [-3.808, -2.716, -12.003], [-4.944, -6.746, -11.099], [-1.418, -7.21, -10.951], [-1.628, -2.796, -10.83], [1.145, -7.36, -10.716], [-3.082, -4.862, -10.409], [-0.371, -9.456, -10.347], [-2.807, -10.593, -10.312], [-5.879, -4.263, -10.032], [0.009, -4.368, -10.008], [-3.395, -8.295, -9.917], [-1.574, -6.488, -8.452], [-1.521, -2.145, -8.453], [-3.09, -5.432, -8.446], [0.017, -1.108, -8.443], [1.547, -6.467, -8.428], [-4.606, -6.482, -8.407], [-3.108, -9.75, -8.431], [-0.014, -5.479, -8.399], [-0.001, -9.859, -8.41], [-1.57, -10.806, -8.393], [0.002, -8.71, -6.962], [1.548, -7.638, -6.951], [-3.077, -4.337, -6.956], [-1.537, -7.621, -6.942], [-1.53, -3.274, -6.932], [-4.633, -3.278, -6.935], [-3.077, -13.076, -6.935], [-4.625, -7.627, -6.912], [-0.005, -4.362, -6.914], [-3.076, -8.685, -6.927], [-1.539, -6.527, -5.391], [-3.079, -9.795, -5.394], [-1.541, -2.174, -5.39], [-3.079, -5.433, -5.398], [1.541, -6.534, -5.393], [-0.0, -9.789, -5.393], [-4.618, -6.521, -5.38], [0.003, -5.447, -5.376], [-1.538, -10.881, -5.389], [-0.003, -1.087, -5.382], [0.0, -4.354, -3.848], [-1.539, -7.619, -3.848], [0.0, 0.0, -3.848], [-1.539, -3.265, -3.848], [-3.079, -8.708, -3.848], [1.539, -7.619, -3.848], [-3.079, -4.354, -3.848], [-4.618, -7.619, -3.848], [0.0, -8.708, -3.848], [-1.539, -11.973, -3.848], [-4.618, -6.531, -2.309], [0.0, -5.442, -2.309], [-1.539, -10.884, -2.309], [0.0, -1.088, -2.309], [-1.539, -6.531, -2.309], [-3.079, -9.796, -2.309], [-1.539, -2.177, -2.309], [-3.079, -5.442, -2.309], [1.539, -6.531, -2.309], [0.0, -9.796, -2.309], [-3.079, -4.354, -0.77], [-4.618, -7.619, -0.77], [0.0, -8.708, -0.77], [-1.539, -11.973, -0.77], [0.0, -4.354, -0.77], [-1.539, -7.619, -0.77], [0.0, 0.0, -0.77], [-1.539, -3.265, -0.77], [-3.079, -8.708, -0.77], [1.539, -7.619, -0.77], [-1.539, -2.177, 0.77], [-3.079, -5.442, 0.77], [1.539, -6.531, 0.77], [0.0, -9.796, 0.77], [-4.618, -6.531, 0.77], [0.0, -5.442, 0.77], [-1.539, -10.884, 0.77], [0.0, -1.088, 0.77], [-1.539, -6.531, 0.77], [-3.079, -9.796, 0.77], [0.0, 0.0, 2.309], [-1.539, -3.265, 2.309], [-3.079, -8.708, 2.309], [1.539, -7.619, 2.309], [-3.079, -4.354, 2.309], [-4.618, -7.619, 2.309], [0.0, -8.708, 2.309], [-4.618, -3.265, 2.309], [0.0, -4.354, 2.309], [-1.539, -7.619, 2.309], [-1.539, -10.884, 3.848], [0.0, -1.088, 3.848], [-1.539, -6.531, 3.848], [-3.079, -9.796, 3.848], [-1.539, -2.177, 3.848], [-3.079, -5.442, 3.848], [1.539, -6.531, 3.848], [0.0, -9.796, 3.848], [-4.618, -6.531, 3.848], [0.0, -5.442, 3.848], [-0.002, -8.704, 5.39], [-4.613, -3.264, 5.39], [-0.004, -4.353, 5.392], [-1.541, -7.612, 5.396], [0.005, 0.002, 5.393], [-1.538, -3.262, 5.38], [-3.079, -8.698, 5.384], [1.54, -7.626, 5.371], [-3.076, -4.355, 5.397], [-4.622, -7.614, 5.397], [1.537, -6.532, 6.903], [-3.085, -9.81, 6.898], [-1.532, -2.172, 6.926], [-0.003, -5.462, 6.93], [-1.536, -10.879, 6.938], [0.01, -9.803, 6.934], [-4.616, -6.53, 6.962], [0.005, -1.089, 6.95], [-3.084, -5.448, 6.953], [-1.55, -6.538, 6.972], [-1.526, -3.3, 8.38], [1.539, -7.595, 8.417], [-1.564, -7.696, 8.435], [-3.103, -8.718, 8.43], [0.013, -4.324, 8.435], [0.017, -8.655, 8.436], [-3.082, -12.979, 8.44], [-3.082, -4.291, 8.451], [-1.537, -11.959, 8.46], [-4.612, -7.625, 8.477], [1.792, -6.237, 9.928], [-1.364, -2.431, 10.134], [-1.761, -10.775, 10.094], [-4.7, -6.586, 10.216], [-1.512, -7.279, 10.388], [-2.677, -5.058, 10.776], [0.169, -9.352, 10.812], [-0.162, -4.984, 10.814], [2.731, -8.904, 10.895], [0.28, -7.218, 12.184], [-2.87, -2.923, 12.281], [-4.55, -5.004, 12.318], [-4.344, -9.441, 12.306], [-1.76, -9.243, 12.288], [-0.07, -2.836, 12.361], [-3.245, -7.159, 12.948], [1.41, -9.395, 13.124], [-2.815, -11.591, 12.935], [-1.317, -5.1, 13.147], [-3.448, -4.394, 14.492], [1.219, -6.656, 14.477], [-1.477, -2.823, 14.52], [-3.011, -9.367, 14.428], [-0.707, -10.424, 14.411], [0.837, -3.944, 14.51], [-5.658, -5.651, 14.509], [-1.07, -7.719, 14.432], [-3.198, -7.089, 15.744], [1.405, -9.226, 15.768], [-2.724, -11.637, 15.721], [-1.24, -5.06, 15.816], [-2.827, -2.953, 16.599], [1.859, -5.2, 16.59], [-0.268, -2.674, 16.703], [-1.729, -9.268, 16.628], [-4.607, -5.062, 16.758], [-0.043, -7.232, 16.743], [-4.382, -7.407, 18.104], [0.312, -9.584, 18.189], [-2.531, -5.491, 18.168], [2.003, -7.544, 18.211], [-1.575, -11.599, 18.249], [0.015, -5.113, 18.286], [-3.092, -9.555, 19.015], [-1.651, -3.05, 19.148], [-5.886, -5.368, 19.03], [-1.051, -7.595, 19.178], [-3.306, -6.951, 20.317], [1.279, -8.98, 20.562], [-1.348, -5.329, 20.355], [-2.859, -11.782, 20.343], [-3.68, -4.207, 20.283], [0.962, -6.299, 20.494], [0.465, -3.628, 20.45], [-0.837, -10.248, 20.552], [-3.053, -9.538, 21.606], [-1.788, -2.961, 22.094], [-5.749, -5.378, 21.637], [-1.043, -7.516, 21.818]]}, "structure_relaxed_in_r2scan": {"lattice_angstrom": [[-6.157, -4.354, 0.0], [3.079, -8.707, 0.0], [3.367, -2.383, 34.76]], "species": ["Zn", "Zn", "Zn", "Zn", "Zn", "Zn", "Zn", "Zn", "Zn", "Zn", "Zn", "Co", "Zn", "Zn", "Zn", "Si", "Si", "C", "C", "Si", "Si", "C", "C", "C", "Si", "Si", "C", "Si", "C", "C", "C", "Si", "C", "Si", "Si", "Si", "C", "Si", "C", "Si", "C", "Si", "C", "Si", "C", "Si", "C", "Si", "C", "Si", "C", "Si", "C", "Si", "C", "Si", "C", "Si", "C", "Si", "C", "Si", "C", "Si", "C", "Si", "C", "Si", "C", "Si", "C", "Si", "C", "Si", "C", "Si", "C", "Si", "C", "Si", "C", "Si", "C", "Si", "C", "Si", "C", "Si", "C", "Si", "C", "Si", "C", "Si", "C", "Si", "C", "Si", "C", "Si", "C", "Si", "C", "Si", "C", "Si", "C", "Si", "C", "Si", "C", "Si", "C", "Si", "C", "Si", "C", "Si", "C", "Si", "C", "Si", "C", "C", "Si", "C", "C", "C", "Si", "Si", "Si", "Si", "Si", "C", "C", "Zn", "Zn", "Zn", "Zn", "Zn", "Zn", "Zn", "Zn", "Zn", "Zn", "Zn", "Zn", "Zn", "Zn", "Zn", "Zn", "Zn", "Zn", "Zn", "Zn", "Zn", "Co", "Co", "Zn", "Zn", "Zn", "Zn", "Zn", "Zn", "Zn", "Zn", "Zn", "Zn", "Zn", "Zn", "Zn", "Zn", "Zn", "Zn", "Zn", "Zn", "Zn", "Zn", "Zn", "Zn", "Zn", "Zn", "Zn", "Zn", "Co", "Co", "Zn", "Zn", "Zn", "Zn", "Zn", "Zn", "Zn", "Zn"], "cartesian_positions_angstrom": [[-3.152, -11.802, -12.417], [-1.205, -5.066, -12.229], [1.418, -9.476, -12.195], [1.469, -5.084, -12.153], [-3.815, -2.728, -11.97], [-4.932, -6.718, -11.071], [-1.414, -7.158, -10.9], [-1.602, -2.785, -10.828], [1.164, -7.382, -10.717], [-3.095, -4.83, -10.4], [-0.412, -9.423, -10.348], [-2.834, -10.605, -10.302], [-5.842, -4.271, -10.025], [0.018, -4.376, -10.018], [-3.403, -8.309, -9.918], [-1.568, -6.477, -8.435], [-1.524, -2.151, -8.461], [-3.089, -5.437, -8.444], [0.02, -1.117, -8.439], [1.553, -6.462, -8.421], [-4.602, -6.481, -8.392], [-3.107, -9.74, -8.439], [-0.008, -5.482, -8.405], [-0.011, -9.871, -8.409], [-1.574, -10.817, -8.388], [-0.002, -8.715, -6.958], [1.547, -7.641, -6.954], [-3.08, -4.338, -6.946], [-1.536, -7.625, -6.937], [-1.533, -3.274, -6.933], [-4.638, -3.28, -6.927], [-3.079, -13.08, -6.928], [-4.626, -7.631, -6.904], [-0.007, -4.361, -6.91], [-3.076, -8.683, -6.921], [-1.538, -6.524, -5.388], [-3.079, -9.796, -5.395], [-1.543, -2.176, -5.39], [-3.081, -5.436, -5.395], [1.54, -6.534, -5.394], [0.0, -9.79, -5.394], [-4.623, -6.522, -5.376], [0.002, -5.448, -5.377], [-1.539, -10.878, -5.386], [-0.006, -1.09, -5.378], [0.0, -4.354, -3.848], [-1.539, -7.619, -3.848], [0.0, 0.0, -3.848], [-1.539, -3.265, -3.848], [-3.079, -8.708, -3.848], [1.539, -7.619, -3.848], [-3.079, -4.354, -3.848], [-4.618, -7.619, -3.848], [0.0, -8.708, -3.848], [-1.539, -11.973, -3.848], [-4.618, -6.531, -2.309], [0.0, -5.442, -2.309], [-1.539, -10.884, -2.309], [0.0, -1.088, -2.309], [-1.539, -6.531, -2.309], [-3.079, -9.796, -2.309], [-1.539, -2.177, -2.309], [-3.079, -5.442, -2.309], [1.539, -6.531, -2.309], [0.0, -9.796, -2.309], [-3.079, -4.354, -0.77], [-4.618, -7.619, -0.77], [0.0, -8.708, -0.77], [-1.539, -11.973, -0.77], [0.0, -4.354, -0.77], [-1.539, -7.619, -0.77], [0.0, 0.0, -0.77], [-1.539, -3.265, -0.77], [-3.079, -8.708, -0.77], [1.539, -7.619, -0.77], [-1.539, -2.177, 0.77], [-3.079, -5.442, 0.77], [1.539, -6.531, 0.77], [0.0, -9.796, 0.77], [-4.618, -6.531, 0.77], [0.0, -5.442, 0.77], [-1.539, -10.884, 0.77], [0.0, -1.088, 0.77], [-1.539, -6.531, 0.77], [-3.079, -9.796, 0.77], [0.0, 0.0, 2.309], [-1.539, -3.265, 2.309], [-3.079, -8.708, 2.309], [1.539, -7.619, 2.309], [-3.079, -4.354, 2.309], [-4.618, -7.619, 2.309], [0.0, -8.708, 2.309], [-4.618, -3.265, 2.309], [0.0, -4.354, 2.309], [-1.539, -7.619, 2.309], [-1.539, -10.884, 3.848], [0.0, -1.088, 3.848], [-1.539, -6.531, 3.848], [-3.079, -9.796, 3.848], [-1.539, -2.177, 3.848], [-3.079, -5.442, 3.848], [1.539, -6.531, 3.848], [0.0, -9.796, 3.848], [-4.618, -6.531, 3.848], [0.0, -5.442, 3.848], [0.0, -8.705, 5.389], [-4.612, -3.265, 5.39], [-0.002, -4.356, 5.393], [-1.538, -7.614, 5.396], [0.005, 0.003, 5.387], [-1.536, -3.266, 5.378], [-3.076, -8.698, 5.381], [1.541, -7.627, 5.37], [-3.073, -4.352, 5.393], [-4.618, -7.617, 5.393], [1.542, -6.531, 6.895], [-3.081, -9.811, 6.899], [-1.529, -2.176, 6.918], [0.003, -5.465, 6.934], [-1.53, -10.877, 6.931], [0.018, -9.804, 6.934], [-4.608, -6.528, 6.944], [0.009, -1.094, 6.939], [-3.076, -5.448, 6.949], [-1.544, -6.542, 6.966], [-1.516, -3.302, 8.387], [1.553, -7.591, 8.414], [-1.554, -7.709, 8.442], [-3.101, -8.704, 8.42], [0.023, -4.33, 8.445], [0.033, -8.665, 8.447], [-3.075, -12.98, 8.416], [-3.073, -4.282, 8.435], [-1.534, -11.969, 8.459], [-4.607, -7.619, 8.462], [1.79, -6.229, 9.928], [-1.348, -2.336, 10.093], [-1.752, -10.806, 10.107], [-4.705, -6.507, 10.145], [-1.48, -7.179, 10.362], [-2.69, -5.033, 10.782], [0.146, -9.342, 10.8], [-0.174, -4.954, 10.804], [2.694, -8.846, 10.89], [0.306, -7.222, 12.182], [-2.859, -2.919, 12.294], [-4.581, -5.012, 12.304], [-4.357, -9.438, 12.305], [-1.784, -9.208, 12.256], [-0.072, -2.821, 12.363], [-3.249, -7.136, 12.991], [1.404, -9.411, 13.137], [-2.821, -11.579, 12.903], [-1.281, -5.078, 13.161], [-3.442, -4.404, 14.472], [1.254, -6.696, 14.511], [-1.483, -2.823, 14.543], [-3.013, -9.364, 14.402], [-0.712, -10.428, 14.4], [0.834, -3.946, 14.528], [-5.669, -5.657, 14.527], [-1.072, -7.723, 14.452], [-3.182, -7.095, 15.771], [1.378, -9.206, 15.765], [-2.686, -11.65, 15.715], [-1.227, -5.047, 15.824], [-2.857, -2.966, 16.592], [1.868, -5.199, 16.592], [-0.304, -2.625, 16.72], [-1.712, -9.283, 16.617], [-4.58, -5.079, 16.771], [-0.073, -7.225, 16.766], [-4.415, -7.387, 18.109], [0.339, -9.592, 18.179], [-2.51, -5.549, 18.182], [1.965, -7.513, 18.226], [-1.596, -11.604, 18.245], [0.035, -5.136, 18.328], [-3.13, -9.547, 19.036], [-1.721, -3.088, 19.153], [-5.971, -5.371, 18.996], [-1.0, -7.627, 19.233], [-3.287, -7.012, 20.327], [1.252, -8.972, 20.561], [-1.368, -5.333, 20.39], [-2.871, -11.807, 20.34], [-3.722, -4.255, 20.276], [0.959, -6.274, 20.556], [0.423, -3.607, 20.436], [-0.861, -10.264, 20.5], [-3.022, -9.529, 21.618], [-1.765, -2.967, 22.06], [-5.797, -5.374, 21.648], [-1.071, -7.51, 21.849]]}}, {"contact_face": "(111)", "contact_strains_percent": [5.8, -5.1], "area_angstrom2": 53.6, "formula": "C55Co5Si56Zn43", "electron_barrier_eV": 0.46, "hole_barrier_eV": 1.76, "interface_energy_J_per_m2": 2.14, "rough_electron_barriers_at_the_semiconductors_upper_and_lower_faces_from_the_field_in_its_middle_eV": [0.7, 0.22], "k_mesh": [6, 4, 1], "largest_force_eV_per_angstrom": 0.089, "relaxation_settled": true, "thickest_mixed_layer_angstrom": 0.0, "contact_atoms": 48, "contact_atoms_over_3.6_angstrom_from_the_semiconductors": 29, "structure_from_the_learned_potential": {"lattice_angstrom": [[-6.157, 0.0, 0.0], [-3.079, -8.707, 0.0], [4.182, 3.382, 34.251]], "species": ["Zn", "Zn", "Zn", "Zn", "Zn", "Zn", "Zn", "Zn", "Zn", "Zn", "Zn", "Zn", "Co", "Zn", "Co", "Si", "Si", "Si", "Si", "C", "C", "C", "C", "C", "C", "C", "Si", "Si", "Si", "Si", "Si", "C", "Si", "C", "Si", "C", "Si", "C", "Si", "C", "Si", "C", "Si", "C", "Si", "C", "Si", "C", "Si", "C", "Si", "C", "Si", "C", "Si", "C", "Si", "C", "Si", "C", "Si", "C", "Si", "C", "Si", "C", "Si", "C", "Si", "C", "Si", "C", "Si", "C", "Si", "C", "Si", "C", "Si", "C", "Si", "C", "Si", "C", "Si", "C", "Si", "C", "Si", "C", "Si", "C", "Si", "C", "Si", "Si", "C", "Si", "Si", "C", "C", "C", "Si", "C", "C", "C", "C", "Si", "Si", "Si", "C", "Si", "Si", "Si", "C", "C", "Si", "C", "Si", "C", "Si", "C", "C", "Si", "Si", "C", "Zn", "Zn", "Zn", "Co", "Zn", "Zn", "Zn", "Zn", "Zn", "Zn", "Zn", "Zn", "Zn", "Zn", "Zn", "Zn", "Co", "Zn", "Zn", "Zn", "Zn", "Zn", "Zn", "Zn", "Zn", "Zn", "Zn", "Zn", "Zn", "Zn", "Co", "Zn", "Zn"], "cartesian_positions_angstrom": [[-6.397, -7.513, -13.156], [-2.793, -4.113, -12.825], [-5.449, -0.646, -12.309], [-5.028, -5.201, -12.272], [-6.731, -3.113, -12.119], [-7.411, -5.836, -11.531], [-1.742, -0.935, -11.309], [-4.19, -2.686, -11.264], [-5.252, -7.158, -10.797], [-2.822, -7.68, -10.358], [-3.067, -4.611, -10.227], [-3.865, -0.18, -10.046], [-6.038, -1.737, -10.01], [-6.26, -4.137, -9.89], [-4.533, -8.626, -8.888], [-4.491, -2.24, -8.544], [-1.454, -2.16, -8.458], [-7.686, -6.513, -8.465], [-4.598, -6.426, -8.4], [-6.162, -5.461, -8.411], [-3.051, -5.444, -8.397], [-3.035, -1.146, -8.366], [-4.599, -3.262, -6.962], [-7.712, -7.647, -6.941], [-4.671, -7.637, -6.921], [-1.493, -3.254, -6.93], [-3.044, -4.335, -6.936], [-6.138, -4.362, -6.924], [-3.121, -8.67, -6.946], [-3.123, -0.034, -6.884], [-7.701, -6.532, -5.388], [-6.157, -1.092, -5.423], [-4.618, -6.52, -5.379], [-3.08, -1.102, -5.362], [-4.615, -2.181, -5.398], [-6.156, -5.445, -5.384], [-1.534, -2.176, -5.383], [-3.075, -5.435, -5.396], [-6.157, -4.354, -3.848], [-7.696, -7.619, -3.848], [-3.079, -4.354, -3.848], [-4.618, -7.619, -3.848], [-3.079, 0.0, -3.848], [-4.618, -3.265, -3.848], [0.0, 0.0, -3.848], [-1.539, -3.265, -3.848], [-4.618, -2.177, -2.309], [-6.157, -5.442, -2.309], [-1.539, -2.177, -2.309], [-3.079, -5.442, -2.309], [-4.618, -6.531, -2.309], [-3.079, -1.088, -2.309], [-7.696, -6.531, -2.309], [-6.157, -1.088, -2.309], [-3.079, 0.0, -0.77], [-4.618, -3.265, -0.77], [0.0, 0.0, -0.77], [-1.539, -3.265, -0.77], [-3.079, -4.354, -0.77], [-4.618, -7.619, -0.77], [-6.157, -4.354, -0.77], [-7.696, -7.619, -0.77], [-4.618, -6.531, 0.77], [-3.079, -1.088, 0.77], [-7.696, -6.531, 0.77], [-6.157, -1.088, 0.77], [-1.539, -2.177, 0.77], [-3.079, -5.442, 0.77], [-4.618, -2.177, 0.77], [-6.157, -5.442, 0.77], [-3.079, -4.354, 2.309], [-4.618, -7.619, 2.309], [-6.157, -4.354, 2.309], [-7.696, -7.619, 2.309], [0.0, 0.0, 2.309], [-1.539, -3.265, 2.309], [-3.079, 0.0, 2.309], [-4.618, -3.265, 2.309], [-1.539, -2.177, 3.848], [-3.079, -5.442, 3.848], [-4.618, -2.177, 3.848], [-6.157, -5.442, 3.848], [-7.696, -6.531, 3.848], [-6.157, -1.088, 3.848], [-4.618, -6.531, 3.848], [-3.079, -1.088, 3.848], [0.0, -0.001, 5.39], [-1.54, -3.265, 5.39], [-3.078, -0.0, 5.393], [-4.618, -3.265, 5.39], [-6.158, -4.354, 5.387], [-7.697, -7.62, 5.39], [-3.078, -4.354, 5.392], [-4.617, -7.62, 5.388], [-1.542, -2.176, 6.93], [-4.617, -6.533, 6.927], [-6.158, -5.445, 6.923], [-7.696, -6.536, 6.934], [-4.616, -2.177, 6.932], [-6.158, -1.093, 6.93], [-3.078, -5.444, 6.936], [-3.079, -1.088, 6.938], [-6.161, -4.348, 8.453], [-1.544, -3.262, 8.469], [-4.614, -7.623, 8.466], [-7.696, -7.629, 8.476], [-4.618, -3.26, 8.477], [-9.237, -8.717, 8.47], [-3.079, -4.347, 8.474], [-6.153, -8.712, 8.486], [-6.159, -5.452, 9.972], [-4.615, -6.511, 9.988], [-1.546, -2.201, 10.032], [-7.697, -6.542, 10.026], [-6.172, -1.122, 10.02], [-3.072, -5.446, 10.026], [-4.61, -2.175, 10.035], [-3.075, -1.098, 10.054], [-6.11, -4.333, 11.474], [-4.653, -7.571, 11.471], [-3.125, -8.653, 11.466], [-1.52, -3.332, 11.539], [-7.737, -7.661, 11.524], [-6.158, -8.626, 11.543], [-3.075, -4.327, 11.548], [-4.594, -3.265, 11.537], [-5.032, -6.11, 12.958], [-1.515, -2.132, 13.133], [-2.375, -6.788, 13.199], [-4.505, -8.518, 13.276], [-4.556, -2.428, 13.371], [-7.011, -4.809, 13.759], [-6.507, -7.961, 14.386], [-3.296, -4.662, 14.392], [-5.679, -0.55, 14.592], [-4.114, -7.064, 15.239], [-1.912, -1.043, 15.449], [-5.501, -4.792, 15.648], [-7.806, -6.389, 15.833], [-3.952, -2.706, 15.931], [-1.598, -3.731, 16.204], [-4.123, -0.143, 16.672], [-3.538, -5.298, 16.981], [-6.16, -1.824, 16.926], [-5.571, -6.802, 17.382], [-3.186, -7.817, 17.652], [-5.43, -4.11, 18.068], [-2.145, -0.961, 18.021], [-7.715, -5.695, 18.346], [-2.987, -3.474, 18.583], [-4.695, -1.393, 18.889], [-3.963, -5.949, 19.37], [-6.858, -2.684, 19.502], [-6.362, -7.948, 19.6], [-0.79, 0.032, 20.098], [-6.263, -5.337, 20.356], [-2.762, -1.651, 20.32], [-8.27, -6.81, 20.914], [-4.704, -3.383, 20.89]]}, "structure_relaxed_in_r2scan": {"lattice_angstrom": [[-6.157, 0.0, 0.0], [-3.079, -8.707, 0.0], [4.211, 3.401, 34.286]], "species": ["Zn", "Zn", "Zn", "Zn", "Zn", "Zn", "Zn", "Zn", "Zn", "Zn", "Zn", "Zn", "Co", "Zn", "Co", "Si", "Si", "Si", "Si", "C", "C", "C", "C", "C", "C", "C", "Si", "Si", "Si", "Si", "Si", "C", "Si", "C", "Si", "C", "Si", "C", "Si", "C", "Si", "C", "Si", "C", "Si", "C", "Si", "C", "Si", "C", "Si", "C", "Si", "C", "Si", "C", "Si", "C", "Si", "C", "Si", "C", "Si", "C", "Si", "C", "Si", "C", "Si", "C", "Si", "C", "Si", "C", "Si", "C", "Si", "C", "Si", "C", "Si", "C", "Si", "C", "Si", "C", "Si", "C", "Si", "C", "Si", "C", "Si", "C", "Si", "Si", "C", "Si", "Si", "C", "C", "C", "Si", "C", "C", "C", "C", "Si", "Si", "Si", "C", "Si", "Si", "Si", "C", "C", "Si", "C", "Si", "C", "Si", "C", "C", "Si", "Si", "C", "Zn", "Zn", "Zn", "Co", "Zn", "Zn", "Zn", "Zn", "Zn", "Zn", "Zn", "Zn", "Zn", "Zn", "Zn", "Zn", "Co", "Zn", "Zn", "Zn", "Zn", "Zn", "Zn", "Zn", "Zn", "Zn", "Zn", "Zn", "Zn", "Zn", "Co", "Zn", "Zn"], "cartesian_positions_angstrom": [[-6.409, -7.561, -13.167], [-2.797, -4.124, -12.847], [-5.429, -0.636, -12.313], [-5.059, -5.159, -12.264], [-6.746, -3.076, -12.166], [-7.41, -5.835, -11.59], [-1.706, -0.863, -11.359], [-4.202, -2.709, -11.294], [-5.216, -7.122, -10.8], [-2.795, -7.703, -10.371], [-3.1, -4.747, -10.312], [-3.831, -0.18, -10.038], [-6.029, -1.745, -10.012], [-6.263, -4.161, -9.928], [-4.516, -8.638, -8.854], [-4.521, -2.224, -8.534], [-1.423, -2.167, -8.474], [-7.709, -6.531, -8.469], [-4.614, -6.422, -8.4], [-6.181, -5.465, -8.409], [-3.072, -5.432, -8.407], [-3.039, -1.148, -8.365], [-4.609, -3.257, -6.953], [-7.711, -7.65, -6.932], [-4.672, -7.636, -6.916], [-1.494, -3.246, -6.927], [-3.049, -4.324, -6.948], [-6.146, -4.365, -6.927], [-3.118, -8.67, -6.932], [-3.121, -0.034, -6.877], [-7.698, -6.534, -5.392], [-6.16, -1.09, -5.408], [-4.617, -6.519, -5.385], [-3.08, -1.103, -5.355], [-4.618, -2.18, -5.395], [-6.153, -5.442, -5.378], [-1.535, -2.176, -5.384], [-3.073, -5.432, -5.398], [-6.157, -4.354, -3.848], [-7.696, -7.619, -3.848], [-3.079, -4.354, -3.848], [-4.618, -7.619, -3.848], [-3.079, 0.0, -3.848], [-4.618, -3.265, -3.848], [0.0, 0.0, -3.848], [-1.539, -3.265, -3.848], [-4.618, -2.177, -2.309], [-6.157, -5.442, -2.309], [-1.539, -2.177, -2.309], [-3.079, -5.442, -2.309], [-4.618, -6.531, -2.309], [-3.079, -1.088, -2.309], [-7.696, -6.531, -2.309], [-6.157, -1.088, -2.309], [-3.079, 0.0, -0.77], [-4.618, -3.265, -0.77], [0.0, 0.0, -0.77], [-1.539, -3.265, -0.77], [-3.079, -4.354, -0.77], [-4.618, -7.619, -0.77], [-6.157, -4.354, -0.77], [-7.696, -7.619, -0.77], [-4.618, -6.531, 0.77], [-3.079, -1.088, 0.77], [-7.696, -6.531, 0.77], [-6.157, -1.088, 0.77], [-1.539, -2.177, 0.77], [-3.079, -5.442, 0.77], [-4.618, -2.177, 0.77], [-6.157, -5.442, 0.77], [-3.079, -4.354, 2.309], [-4.618, -7.619, 2.309], [-6.157, -4.354, 2.309], [-7.696, -7.619, 2.309], [0.0, 0.0, 2.309], [-1.539, -3.265, 2.309], [-3.079, 0.0, 2.309], [-4.618, -3.265, 2.309], [-1.539, -2.177, 3.848], [-3.079, -5.442, 3.848], [-4.618, -2.177, 3.848], [-6.157, -5.442, 3.848], [-7.696, -6.531, 3.848], [-6.157, -1.088, 3.848], [-4.618, -6.531, 3.848], [-3.079, -1.088, 3.848], [-0.002, -0.0, 5.391], [-1.542, -3.264, 5.385], [-3.082, -0.0, 5.394], [-4.62, -3.264, 5.386], [-6.16, -4.354, 5.389], [-7.699, -7.618, 5.386], [-3.081, -4.354, 5.392], [-4.62, -7.619, 5.385], [-1.547, -2.175, 6.93], [-4.624, -6.533, 6.929], [-6.163, -5.442, 6.922], [-7.702, -6.535, 6.933], [-4.622, -2.177, 6.933], [-6.163, -1.09, 6.927], [-3.085, -5.444, 6.93], [-3.084, -1.085, 6.937], [-6.17, -4.349, 8.461], [-1.552, -3.261, 8.46], [-4.624, -7.619, 8.467], [-7.705, -7.624, 8.47], [-4.626, -3.259, 8.47], [-9.247, -8.711, 8.47], [-3.085, -4.348, 8.47], [-6.163, -8.707, 8.491], [-6.173, -5.452, 9.978], [-4.626, -6.509, 9.994], [-1.563, -2.198, 10.022], [-7.709, -6.541, 10.022], [-6.186, -1.118, 10.01], [-3.086, -5.448, 10.009], [-4.626, -2.172, 10.029], [-3.088, -1.091, 10.049], [-6.155, -4.339, 11.502], [-4.652, -7.56, 11.488], [-3.123, -8.658, 11.466], [-1.558, -3.329, 11.522], [-7.743, -7.654, 11.522], [-6.159, -8.63, 11.566], [-3.112, -4.321, 11.529], [-4.635, -3.27, 11.52], [-4.975, -6.117, 12.97], [-1.58, -2.141, 13.128], [-2.347, -6.845, 13.24], [-4.486, -8.53, 13.258], [-4.565, -2.477, 13.369], [-6.95, -4.881, 13.807], [-6.467, -7.958, 14.396], [-3.238, -4.67, 14.362], [-5.675, -0.599, 14.588], [-4.085, -7.07, 15.245], [-1.896, -1.025, 15.468], [-5.46, -4.822, 15.675], [-7.795, -6.373, 15.827], [-3.945, -2.698, 15.868], [-1.574, -3.722, 16.179], [-4.103, -0.142, 16.664], [-3.519, -5.291, 16.998], [-6.157, -1.797, 16.962], [-5.555, -6.812, 17.388], [-3.174, -7.826, 17.658], [-5.404, -4.069, 18.083], [-2.131, -0.928, 18.026], [-7.697, -5.71, 18.356], [-2.942, -3.455, 18.571], [-4.674, -1.412, 18.904], [-3.944, -5.929, 19.385], [-6.838, -2.68, 19.557], [-6.4, -7.941, 19.565], [-0.785, 0.06, 20.088], [-6.241, -5.342, 20.354], [-2.734, -1.62, 20.32], [-8.259, -6.82, 20.933], [-4.673, -3.404, 20.898]]}}], "notes_on_the_results": {"notes": ["the search could add or remove atoms at the chemical potentials given, as if from a reservoir, and the interface energy includes what that gained; had the two crystals been their only source, with pure elements left over, the same cells would give 2.10 J/m², or less if those elements reacted in turn"]}, "run_times": ["structure search with the learned potential PET-MAD, 3 runs (136 to 194 atoms): 909 to 1,347 s each on 16 vCPUs (AMD EPYC).", "r²SCAN relaxation in our DFT code, 3 runs (136 to 194 atoms): 87 to 196 s each on 16 vCPUs (AMD EPYC, Intel Xeon).", "r²SCAN single point in our DFT code (136 atoms): 1,136 s on 16 vCPUs (Intel Xeon).", "r²SCAN single point in our DFT code, 2 runs (159 to 194 atoms): 207 to 231 s each on 16 vCPUs (Intel Xeon)."]}